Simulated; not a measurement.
{"formula": "Sc2SiO5", "space_group": "C2/c", "property": "large polarons", "method": {"name": "r²SCAN, by Fröhlich's model and Feynman's solution of it, from the band masses, the Born charges and the vibrations at Γ", "program": "dft", "known_error": "In our tests on six simple semiconductors and halides, the electrons' coupling lay within 20% of the value that follows from measurements in five (listed by Devreese, arXiv:cond-mat/0004497) and was half of it in CuCl (whose measured phonon we took from memory), and holes, edges of d or f bands and compounds of Pb, Bi or Po weren't tested."}, "notes": ["Masses are in electron masses, at the polar phonons' energy from each band edge, and α is the Fröhlich coupling. The model leaves out short-range forces, which can trap a carrier whatever its α.", "Here k is in the reciprocal vectors of the cell that is given.", "The remaining notes are on the crystal's structure and ground state.", "The gap in r²SCAN is typically 20 to 30% too narrow, by our tests."], "caution": "Some of these results are doubtful; see the notes after them.", "structure": {"cell": {"a": 13.664, "b": 6.426, "c": 9.966, "beta": 121.01}, "sites": [["Sc", "8f", 0.0452, 0.2455, 0.4872], ["Sc", "8f", 0.1409, 0.1172, 0.8445], ["Si", "8f", 0.1812, 0.4024, 0.309], ["O", "8f", 0.0137, 0.0956, 0.8927], ["O", "8f", 0.0814, 0.4718, 0.1346], ["O", "8f", 0.1294, 0.2046, 0.3549], ["O", "8f", 0.2021, 0.156, 0.6878], ["O", "8f", 0.2025, 0.4164, 0.934]], "relaxed_in": "r²SCAN", "starting_structure": "a calculated one from the Materials Project"}, "values": {"electron_frohlich_coupling": 5.88, "electron_polaron_binding_meV": null, "electron_polaron_mass_m_e": null, "hole_frohlich_coupling": null, "hole_polaron_binding_meV": null, "hole_polaron_mass_m_e": null, "mean_longitudinal_polar_phonon_meV": 76}, "ground_state": {"method": "r²SCAN", "program": "dft", "energy_above_hull_meV_per_atom": 15, "magnetic_order": "none"}, "notes_on_the_results": {"notes": ["ε∞ is 3.62 and ε₀ is 13.3, and 1/ε∞ − 1/ε₀, as a mean over directions, is 0.200. The longitudinal polar modes that screen most lie between 34 and 128 meV. One mean stands for them only roughly.", "Electrons, at a point near k = (0, 0.47, 0): the conductivity mass is 3.5, and α uses ⟨√m⟩² = 4.5. Summed over the polar modes, α is 5.88, and with a mean phonon of 76 meV the length √(ħ/2mω) is 3.3 Å. The polaron is bound by 498 meV, and its mass is 80. With the band's anisotropy, the coupling is taken to add to the polaron's mass as α = 7.58 would in a round band. By direction and band, the masses run from about 2.3 to 36 or more, so one mass stands for them only roughly. The polaron's binding and mass count as no value, since so strongly coupled a carrier may well trap itself and hop, which a large polaron's model doesn't describe.", "Holes, at the zone-boundary point k = (0.5, 0.5, 0): the conductivity mass is 3.3, and α uses ⟨√m⟩² = 7.7. Summed over the polar modes, α is 7.74, and with a mean phonon of 76 meV the length √(ħ/2mω) is 2.6 Å. The polaron is bound by 700 meV, and its mass is 300. With the band's anisotropy, the coupling is taken to add to the polaron's mass as α = 9.60 would in a round band. By direction and band, the masses run from about 1.7 to 150 or more, so one mass stands for them only roughly. The polaron's binding and mass are unsure, since so strongly coupled a carrier may well trap itself and hop, which a large polaron's model doesn't describe. None of these numbers for the holes counts as a value, since in r²SCAN another valley at a point near k = (0.04, 0.31, 0), or a flat stretch of the band, lies within 0.05 eV of their edge, and the model leaves that out."]}, "run_times": {"this_property": ["r²SCAN DFPT Γ-point phonons, permittivity and Born charges with their ground state (32 atoms, 30 k-points, further k-points of its own for the field's response): 87 s on 16 vCPUs (AMD EPYC).", "r²SCAN single point with band energies, 3 runs (32 atoms, 30 k-points): from 8 s (bands at 10 k-points) to 36 s (bands at 197 k-points) on 16 vCPUs (AMD EPYC), summing to 79 s.", "r²SCAN single point with band energies, 2 runs (32 atoms, 30 k-points): 18 s (bands at 1 k-point) and 18 s (bands at 5 k-points) on 4 vCPUs (AMD EPYC).", "Together these used 47 vCPU-minutes."]}}